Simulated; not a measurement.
{"formula": "CdGaPS", "space_group": "R3m", "property": "point defect", "of": {"defect": "P vacancy"}, "method": {"name": "HSE06 supercell at one k-point, with the atoms held where r²SCAN left them after a search in PBEsol, and corrected for its size", "program": "VASP 6.6.1, with our DFT code for the band gap and the permittivities, and pydefect 0.10.1 for the correction", "known_error": "Seven anion vacancies' levels were 0.5 eV from measured ones on average."}, "notes": ["Charges from +3 to −3 were calculated, in a supercell of 48 atoms whose images lie 10.6 Å apart. There, at one mean-value k-point, away from Γ, VASP relaxed 19 defect structures with PBEsol, and then, with r²SCAN, the best at each charge that the defect held. A relaxation stops, often at its first step in the second functional, once it is predicted to gain under 4 meV more in the first or 8 meV in the second, and that gain is counted. One that runs out of steps may have up to 50 meV left. The size correction (after Kumagai and Oba) uses a static permittivity of 10.5 to 10.6 by axis.", "VASP then ran HSE06 on six of the defect's structures and on the perfect cell, with the atoms held. Those are the states that were stable in r²SCAN or might become so, and the hybrid hasn't tested any other charge. The valence-band top is the perfect cell's highest level, moved by r²SCAN's step from its k-point to the true top, and the gap of 2.1 eV is HSE06's by our DFT code.", "Only the nearest neighbours are listed, so longer bonds may be left out.", "The remaining notes are on the crystal's structure and ground state.", "The gap in r²SCAN is typically 20 to 30% too narrow, by our tests."], "caution": "Some of these results are doubtful; see the notes after them.", "values": {"host_band_gap_eV": 2.13, "stable_charges": [3, 1, 0, -1, -2], "further_charges_may_be_stable": true, "transition_levels": [{"charges": "+3/+1", "above_valence_band_eV": 0.68, "below_conduction_band_eV": 1.45}, {"charges": "+1/0", "above_valence_band_eV": 1.36, "below_conduction_band_eV": 0.77}, {"charges": "0/-1", "above_valence_band_eV": 1.47, "below_conduction_band_eV": 0.66}, {"charges": "-1/-2", "above_valence_band_eV": 1.99, "below_conduction_band_eV": 0.14}]}, "structure": {"cell": {"a": 3.949, "c": 19.997}, "sites": [["Cd", "3a", 0, 0, 0], ["Ga", "3a", 0, 0, 0.4949], ["P", "3a", 0, 0, 0.1261], ["S", "3a", 0, 0, 0.6112]], "relaxed_in": "r²SCAN", "starting_structure": "a calculated one, made by putting other elements into a structure from the Materials Project or the Crystallography Open Database and relaxing it with the learned potential PET-OMat"}, "ground_state": {"method": "r²SCAN", "program": "our DFT code", "energy_above_hull_meV_per_atom": 39, "magnetic_order": "none"}, "notes_on_the_results": {"notes": ["As the Fermi level rises through the gap, the defect's charge goes from +3 to +1, then 0, then −1, then −2. (+3/+1) lies 0.68 eV above the valence-band top and 1.45 eV below the conduction-band bottom. It takes more than one electron at once (negative U), and there the charge +2 lies 0.33 eV higher. (+1/0) lies 1.36 eV above the valence-band top and 0.77 eV below the conduction-band bottom. (0/−1) lies 1.47 eV above the valence-band top and 0.66 eV below the conduction-band bottom. (−1/−2) lies 1.99 eV above the valence-band top and 0.14 eV below the conduction-band bottom.", "Counting from the valence-band top, the study from r²SCAN's energies, in the same gap, has (+3/+1) at 0.55 eV; (+1/0) at 1.23 eV; (0/−1) at 1.39 eV; (−1/−2) at 1.86 eV.", "At a charge of +3, its 3 nearest Ga (at first 2.39 Å away) move about 0.6 Å outwards, and its nearest Cd (at first 2.52 Å away) moves about 0.8 Å outwards. At a charge of +1, its 3 nearest Ga (at first 2.39 Å away) move by up to 0.5 Å outwards and 0.2 Å inwards, and its nearest Cd (at first 2.52 Å away) moves about 0.7 Å inwards. At a charge of 0, with one unpaired electron and 53% of the atoms' spin on two Ga, one Cd atom nearby moves 1.1 Å towards the site, and then has 3 S at 2.79 to 3.00 Å and 2 Ga at 2.92 Å. At a charge of −1, one Cd atom nearby moves 1.2 Å towards the site, and then has 2 Ga at 2.72 Å and 3 S at 2.92 to 3.08 Å. At a charge of −2, with one unpaired electron and 32% of the atoms' spin on one Ga, one Cd atom nearby moves 1.8 Å towards the site, and then has 3 Ga at 2.60 to 2.73 Å.", "That near the conduction-band bottom, and at so high a charge, (−1/−2) may not lie in the gap at all, given the error of the correction for the cell's size.", "The study in r²SCAN has these doubts, which the hybrid hasn't tested. With the Fermi level at the valence-band top, S on P's site and a distant vacancy of S together cost 1.3 eV less, so there this vacancy may turn into such a pair.", "The charge 0 is stable by only 0.05 eV, which is within this method's error, so it may not be stable at all."]}, "run_times": {"this_property": ["Our DFT code, r²SCAN single point (4 atoms, 108 k-points): 5 s on 4 vCPUs (AMD EPYC).", "Our DFT code, HSE06 single point (4 atoms, 108 k-points): 11 s on 16 vCPUs (AMD EPYC).", "Our DFT code, r²SCAN single point with band energies (4 atoms, 256 k-points, bands at 4 k-points): 8 s on 4 vCPUs (AMD EPYC).", "Our DFT code, r²SCAN DFPT Γ-point phonons, permittivity and Born charges with their ground state (4 atoms, 196 k-points, 784-point k-mesh for the density and further k-points of its own for the field's response): 95 s on 4 vCPUs (AMD EPYC).", "pydefect, finite-size charge corrections, 27 runs: 2 to 4 s each on 4 vCPUs, summing to 62 s.", "Its runs, timed or not, include those on the perfect crystal, and the semilocal search for the defect's structures."]}}